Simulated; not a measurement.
{"material": "amorphous Be₀.₇Hf₀.₃O₁.₃ on GaN", "family": "amorphous insulators on GaN and silicon carbide", "design": {"channel": "GaN", "host": "Be", "guest": "Hf", "share": 0.3, "nitrogen": 0}, "what": "one periodic stack of amorphous Be₀.₇Hf₀.₃O₁.₃ and GaN(0001), with two interfaces", "formula": "Be40Ga120Hf17H18N120O83", "method": "Quenched from the melt with the learned potential PET-MAD, and partly relaxed in r²SCAN with the channel's inner planes held. The barriers use this stack's line-up, HSE06 edges for the channel, and dielectric-dependent PBE0 edges for the vibrating glass. The channel is two mirrored halves, whose backs are capped with hydrogen and face each other across a gap.", "check_against_measurements": {"summary": "Barriers for holes were compared with 18 photoemission values from three groups, mostly of simple oxides on GaN. A change of insulator within one group's values was 0.63 eV off, against 1.03 eV for predicting no change, but among the metal oxides alone it was hardly better than predicting no change. Barriers for electrons failed the same check (1.6 eV off, no better than no change), and oxynitrides, the interface's own dipole and the other properties are unchecked.", "properties": {"barrier for holes": {"bar": "missed, with an error in a change of 0.63 eV, where 0.5 was allowed and predicting no change gives 1.03", "least_change_taken_as_resolved": "0.65 eV"}}, "failed": {"barrier for electrons": "an error in a change of 1.63 eV, against a bar of 0.50 and 1.60 for predicting no change"}}, "known_limit": "Against 12 measured cases on GaN and SiC, ten of this method's conduction edges were within about 0.8 eV, as often high as low. MgO's was about 3 eV too low, and that of an oxide of Al and Ti 1.5 eV too high. So a change in the barrier for electrons between insulators was no better than predicting none.", "caveats": ["By our own rule, a cell is partly crystallised if its cations' strongest Bragg peak is over half a perfect crystal's. Glassy ones have 0.15 to 0.4 of it, and some lie between.", "The hybrid's gaps of these glasses can miss those of real films by about 2 eV either way. Silica's is 9.9 eV against a measured 8.9 (Afanas'ev and Stesmans, 2000), and MgO's barriers on GaN are 2.3 eV for holes and 0.1 for electrons, against a measured 1.2 and 2.8 (Supardan and colleagues, 2019)."], "quench_ps": 13.8, "partly_crystallised": false, "strongest_bragg_peak_of_the_cations": 0.165, "barriers_ev": {"electrons": 2.266, "holes": 1.69}, "r2scan_gap_at_one_k_point_ev": 2.052, "largest_force_left_ev_angstrom": 0.06, "structure_from_learned_potential": {"lattice_angstrom": [[9.567, 5.524, 0.0], [-9.567, 5.524, 0.0], [0.0, 0.0, 45.389]], "sites_fractional": [["Ga", 0.9991, 0.4938, 0.6208], ["Ga", 0.169, 0.8298, 0.6187], ["Ga", 0.0043, 0.0022, 0.6173], ["Ga", 0.1732, 0.3286, 0.6185], ["Ga", 0.3403, 0.6678, 0.616], ["Ga", 0.337, 0.1634, 0.6152], ["Ga", 0.4967, 0.4955, 0.6196], ["Ga", 0.6668, 0.8365, 0.6183], ["Ga", 0.5015, 0.9982, 0.6157], ["Ga", 0.6649, 0.3306, 0.6196], ["Ga", 0.8339, 0.669, 0.6212], ["Ga", 0.8356, 0.1657, 0.6156], ["N", 0.1664, 0.6608, 0.6055], ["N", 0.3321, 0.9938, 0.6028], ["N", 0.1701, 0.1637, 0.6024], ["N", 0.3338, 0.4974, 0.6036], ["N", 0.5046, 0.8355, 0.6017], ["N", 0.5039, 0.3353, 0.6036], ["N", 0.6658, 0.6658, 0.6067], ["N", 0.8353, 0.9979, 0.6032], ["N", 0.668, 0.1671, 0.6033], ["N", 0.8349, 0.5016, 0.6064], ["N", 0.001, 0.8318, 0.6051], ["N", 0.0066, 0.3333, 0.6045], ["Ga", 0.1661, 0.6655, 0.5616], ["Ga", 0.3326, 0.9987, 0.5603], ["Ga", 0.1667, 0.1664, 0.5603], ["Ga", 0.3334, 0.499, 0.5609], ["Ga", 0.5011, 0.8339, 0.5599], ["Ga", 0.5013, 0.3344, 0.561], ["Ga", 0.6666, 0.6663, 0.5622], ["Ga", 0.8334, 0.9993, 0.5606], ["Ga", 0.6666, 0.1672, 0.5606], ["Ga", 0.8336, 0.5005, 0.5624], ["Ga", 1.0, 0.8329, 0.5617], ["Ga", 0.0018, 0.3343, 0.5613], ["N", 0.0, 0.5, 0.5468], ["N", 0.1667, 0.8333, 0.5468], ["N", 0.0, 0.0, 0.5468], ["N", 0.1667, 0.3333, 0.5468], ["N", 0.3333, 0.6667, 0.5468], ["N", 0.3333, 0.1667, 0.5468], ["N", 0.5, 0.5, 0.5468], ["N", 0.6667, 0.8333, 0.5468], ["N", 0.5, 0.0, 0.5468], ["N", 0.6667, 0.3333, 0.5468], ["N", 0.8333, 0.6667, 0.5468], ["N", 0.8333, 0.1667, 0.5468], ["Ga", 0.0, 0.5, 0.5037], ["Ga", 0.1667, 0.8333, 0.5037], ["Ga", 0.0, 0.0, 0.5037], ["Ga", 0.1667, 0.3333, 0.5037], ["Ga", 0.3333, 0.6667, 0.5037], ["Ga", 0.3333, 0.1667, 0.5037], ["Ga", 0.5, 0.5, 0.5037], ["Ga", 0.6667, 0.8333, 0.5037], ["Ga", 0.5, 0.0, 0.5037], ["Ga", 0.6667, 0.3333, 0.5037], ["Ga", 0.8333, 0.6667, 0.5037], ["Ga", 0.8333, 0.1667, 0.5037], ["N", 0.1667, 0.6667, 0.4896], ["N", 0.3333, 1.0, 0.4896], ["N", 0.1667, 0.1667, 0.4896], ["N", 0.3333, 0.5, 0.4896], ["N", 0.5, 0.8333, 0.4896], ["N", 0.5, 0.3333, 0.4896], ["N", 0.6667, 0.6667, 0.4896], ["N", 0.8333, 1.0, 0.4896], ["N", 0.6667, 0.1667, 0.4896], ["N", 0.8333, 0.5, 0.4896], ["N", 0.0, 0.8333, 0.4896], ["N", 1.0, 0.3333, 0.4896], ["Ga", 0.1667, 0.6667, 0.4465], ["Ga", 0.3333, 1.0, 0.4465], ["Ga", 0.1667, 0.1667, 0.4465], ["Ga", 0.3333, 0.5, 0.4465], ["Ga", 0.5, 0.8333, 0.4465], ["Ga", 0.5, 0.3333, 0.4465], ["Ga", 0.6667, 0.6667, 0.4465], ["Ga", 0.8333, 1.0, 0.4465], ["Ga", 0.6667, 0.1667, 0.4465], ["Ga", 0.8333, 0.5, 0.4465], ["Ga", 0.0, 0.8333, 0.4465], ["Ga", 1.0, 0.3333, 0.4465], ["N", 0.0, 0.5, 0.4324], ["N", 0.1667, 0.8333, 0.4324], ["N", 0.0, 0.0, 0.4324], ["N", 0.1667, 0.3333, 0.4324], ["N", 0.3333, 0.6667, 0.4324], ["N", 0.3333, 0.1667, 0.4324], ["N", 0.5, 0.5, 0.4324], ["N", 0.6667, 0.8333, 0.4324], ["N", 0.5, 0.0, 0.4324], ["N", 0.6667, 0.3333, 0.4324], ["N", 0.8333, 0.6667, 0.4324], ["N", 0.8333, 0.1667, 0.4324], ["Ga", 0.0, 0.5, 0.3893], ["Ga", 0.1667, 0.8333, 0.3893], ["Ga", 0.0, 0.0, 0.3893], ["Ga", 0.1667, 0.3333, 0.3893], ["Ga", 0.3333, 0.6667, 0.3893], ["Ga", 0.3333, 0.1667, 0.3893], ["Ga", 0.5, 0.5, 0.3893], ["Ga", 0.6667, 0.8333, 0.3893], ["Ga", 0.5, 0.0, 0.3893], ["Ga", 0.6667, 0.3333, 0.3893], ["Ga", 0.8333, 0.6667, 0.3893], ["Ga", 0.8333, 0.1667, 0.3893], ["N", 0.1667, 0.6667, 0.3752], ["N", 0.3333, 1.0, 0.3752], ["N", 0.1667, 0.1667, 0.3752], ["N", 0.3333, 0.5, 0.3752], ["N", 0.5, 0.8333, 0.3752], ["N", 0.5, 0.3333, 0.3752], ["N", 0.6667, 0.6667, 0.3752], ["N", 0.8333, 1.0, 0.3752], ["N", 0.6667, 0.1667, 0.3752], ["N", 0.8333, 0.5, 0.3752], ["N", 0.0, 0.8333, 0.3752], ["N", 1.0, 0.3333, 0.3752], ["H", 0.3333, 1.0, 0.3527], ["H", 0.1667, 0.1667, 0.3527], ["H", 0.3333, 0.5, 0.3527], ["H", 0.5, 0.8333, 0.3527], ["H", 0.6667, 0.6667, 0.3527], ["H", 0.6667, 0.1667, 0.3527], ["H", 0.8333, 0.5, 0.3527], ["H", 0.0, 0.8333, 0.3527], ["H", 1.0, 0.3333, 0.3527], ["Ga", 0.009, 0.501, 0.9984], ["Ga", 0.1623, 0.8278, 0.002], ["Ga", 0.0003, 0.9982, 0.0012], ["Ga", 0.166, 0.333, 0.9994], ["Ga", 0.333, 0.6668, 0.9997], ["Ga", 0.3325, 0.1646, 0.9998], ["Ga", 0.4967, 0.5012, 0.9991], ["Ga", 0.6645, 0.8277, 0.0036], ["Ga", 0.5011, 0.9969, 0.9987], ["Ga", 0.6701, 0.3337, 0.0065], ["Ga", 0.8337, 0.6647, 0.9981], ["Ga", 0.8353, 0.1636, 0.9995], ["N", 0.1682, 0.6656, 0.0151], ["N", 0.3345, 0.9989, 0.0133], ["N", 0.1686, 0.168, 0.0144], ["N", 0.3305, 0.499, 0.0145], ["N", 0.4983, 0.8327, 0.0153], ["N", 0.5011, 0.334, 0.0129], ["N", 0.6664, 0.6598, 0.0144], ["N", 0.833, 0.9971, 0.0149], ["N", 0.6678, 0.1653, 0.014], ["N", 0.8393, 0.4994, 0.0133], ["N", 0.9959, 0.8293, 0.0148], ["N", 0.9988, 0.3304, 0.0138], ["Ga", 0.1673, 0.6662, 0.0575], ["Ga", 0.3339, 0.9998, 0.0568], ["Ga", 0.1668, 0.1674, 0.0571], ["Ga", 0.3325, 0.5001, 0.057], ["Ga", 0.4988, 0.8329, 0.0575], ["Ga", 0.4986, 0.3338, 0.0575], ["Ga", 0.6669, 0.6651, 0.0572], ["Ga", 0.8338, 1.0, 0.0576], ["Ga", 0.6669, 0.1647, 0.0577], ["Ga", 0.8365, 0.5021, 0.0573], ["Ga", 0.9991, 0.8327, 0.0574], ["Ga", 0.0002, 0.3332, 0.0567], ["N", 0.0, 0.5, 0.0713], ["N", 0.1667, 0.8333, 0.0713], ["N", 0.0, 0.0, 0.0713], ["N", 0.1667, 0.3333, 0.0713], ["N", 0.3333, 0.6667, 0.0713], ["N", 0.3333, 0.1667, 0.0713], ["N", 0.5, 0.5, 0.0713], ["N", 0.6667, 0.8333, 0.0713], ["N", 0.5, 0.0, 0.0713], ["N", 0.6667, 0.3333, 0.0713], ["N", 0.8333, 0.6667, 0.0713], ["N", 0.8333, 0.1667, 0.0713], ["Ga", 0.0, 0.5, 0.1144], ["Ga", 0.1667, 0.8333, 0.1144], ["Ga", 0.0, 0.0, 0.1144], ["Ga", 0.1667, 0.3333, 0.1144], ["Ga", 0.3333, 0.6667, 0.1144], ["Ga", 0.3333, 0.1667, 0.1144], ["Ga", 0.5, 0.5, 0.1144], ["Ga", 0.6667, 0.8333, 0.1144], ["Ga", 0.5, 0.0, 0.1144], ["Ga", 0.6667, 0.3333, 0.1144], ["Ga", 0.8333, 0.6667, 0.1144], ["Ga", 0.8333, 0.1667, 0.1144], ["N", 0.1667, 0.6667, 0.1285], ["N", 0.3333, 1.0, 0.1285], ["N", 0.1667, 0.1667, 0.1285], ["N", 0.3333, 0.5, 0.1285], ["N", 0.5, 0.8333, 0.1285], ["N", 0.5, 0.3333, 0.1285], ["N", 0.6667, 0.6667, 0.1285], ["N", 0.8333, 1.0, 0.1285], ["N", 0.6667, 0.1667, 0.1285], ["N", 0.8333, 0.5, 0.1285], ["N", 0.0, 0.8333, 0.1285], ["N", 1.0, 0.3333, 0.1285], ["Ga", 0.1667, 0.6667, 0.1717], ["Ga", 0.3333, 1.0, 0.1717], ["Ga", 0.1667, 0.1667, 0.1717], ["Ga", 0.3333, 0.5, 0.1717], ["Ga", 0.5, 0.8333, 0.1717], ["Ga", 0.5, 0.3333, 0.1717], ["Ga", 0.6667, 0.6667, 0.1717], ["Ga", 0.8333, 1.0, 0.1717], ["Ga", 0.6667, 0.1667, 0.1717], ["Ga", 0.8333, 0.5, 0.1717], ["Ga", 0.0, 0.8333, 0.1717], ["Ga", 1.0, 0.3333, 0.1717], ["N", 0.0, 0.5, 0.1858], ["N", 0.1667, 0.8333, 0.1858], ["N", 0.0, 0.0, 0.1858], ["N", 0.1667, 0.3333, 0.1858], ["N", 0.3333, 0.6667, 0.1858], ["N", 0.3333, 0.1667, 0.1858], ["N", 0.5, 0.5, 0.1858], ["N", 0.6667, 0.8333, 0.1858], ["N", 0.5, 0.0, 0.1858], ["N", 0.6667, 0.3333, 0.1858], ["N", 0.8333, 0.6667, 0.1858], ["N", 0.8333, 0.1667, 0.1858], ["Ga", 0.0, 0.5, 0.2289], ["Ga", 0.1667, 0.8333, 0.2289], ["Ga", 0.0, 0.0, 0.2289], ["Ga", 0.1667, 0.3333, 0.2289], ["Ga", 0.3333, 0.6667, 0.2289], ["Ga", 0.3333, 0.1667, 0.2289], ["Ga", 0.5, 0.5, 0.2289], ["Ga", 0.6667, 0.8333, 0.2289], ["Ga", 0.5, 0.0, 0.2289], ["Ga", 0.6667, 0.3333, 0.2289], ["Ga", 0.8333, 0.6667, 0.2289], ["Ga", 0.8333, 0.1667, 0.2289], ["N", 0.1667, 0.6667, 0.243], ["N", 0.3333, 1.0, 0.243], ["N", 0.1667, 0.1667, 0.243], ["N", 0.3333, 0.5, 0.243], ["N", 0.5, 0.8333, 0.243], ["N", 0.5, 0.3333, 0.243], ["N", 0.6667, 0.6667, 0.243], ["N", 0.8333, 1.0, 0.243], ["N", 0.6667, 0.1667, 0.243], ["N", 0.8333, 0.5, 0.243], ["N", 0.0, 0.8333, 0.243], ["N", 1.0, 0.3333, 0.243], ["H", 0.3333, 1.0, 0.2655], ["H", 0.1667, 0.1667, 0.2655], ["H", 0.3333, 0.5, 0.2655], ["H", 0.5, 0.8333, 0.2655], ["H", 0.6667, 0.6667, 0.2655], ["H", 0.6667, 0.1667, 0.2655], ["H", 0.8333, 0.5, 0.2655], ["H", 0.0, 0.8333, 0.2655], ["H", 1.0, 0.3333, 0.2655], ["Be", 0.0095, 0.7665, 0.6734], ["O", 0.9678, 0.455, 0.6614], ["Hf", 0.8717, 0.6215, 0.9186], ["O", 0.6619, 0.2701, 0.7214], ["O", 0.0469, 0.6329, 0.9073], ["Hf", 0.8926, 0.8858, 0.8828], ["O", 0.6486, 0.786, 0.8169], ["O", 0.3509, 0.681, 0.9588], ["Be", 0.1553, 0.6315, 0.7748], ["O", 0.662, 0.3074, 0.6597], ["Be", 0.6348, 0.5195, 0.7254], ["Hf", 0.67, 0.6599, 0.7915], ["O", 0.9711, 0.0301, 0.7527], ["Hf", 0.3184, 0.3276, 0.9334], ["O", 0.6903, 0.9175, 0.7464], ["Be", 0.8904, 0.1265, 0.844], ["Hf", 0.5252, 0.5615, 0.8878], ["O", 0.2078, 0.5244, 0.773], ["O", 0.3595, 0.0118, 0.7012], ["O", 0.5196, 0.399, 0.9099], ["O", 0.6692, 0.8735, 0.6592], ["O", 0.0569, 0.5103, 0.9595], ["Hf", 0.8418, 0.0147, 0.6837], ["Be", 0.9228, 0.5996, 0.8105], ["O", 0.5493, 0.7645, 0.8649], ["Be", 0.1492, 0.3441, 0.8383], ["O", 0.77, 0.2054, 0.8818], ["Hf", 0.3027, 0.9136, 0.7755], ["O", 0.257, 0.8757, 0.8534], ["O", 0.5598, 0.9519, 0.9059], ["Be", 0.104, 0.8344, 0.8455], ["O", 0.4546, 0.9287, 0.7509], ["Be", 0.194, 0.2543, 0.7884], ["O", 0.3081, 0.7057, 0.8903], ["O", 0.1323, 0.106, 0.8005], ["Hf", 0.2183, 0.7125, 0.9305], ["Hf", 0.2164, 0.672, 0.8465], ["O", 0.8402, 0.8591, 0.7074], ["O", 0.3894, 0.0437, 0.8109], ["O", 0.195, 0.2855, 0.7544], ["Be", 0.0563, 0.4976, 0.6897], ["O", 0.8364, 0.142, 0.9595], ["O", 0.1509, 0.1413, 0.9169], ["O", 0.8231, 0.6323, 0.9588], ["O", 0.7772, 0.4115, 0.9114], ["O", 0.209, 0.6024, 0.6922], ["O", 0.468, 0.5428, 0.7871], ["O", 0.7549, 0.6787, 0.8893], ["O", 0.4626, 0.465, 0.66], ["O", 0.7807, 0.5415, 0.7367], ["Be", 0.3509, 0.2972, 0.6688], ["Be", 0.3203, 0.5387, 0.797], ["Hf", 0.8177, 0.3822, 0.7504], ["O", 0.0323, 0.1702, 0.7033], ["O", 0.4724, 0.8049, 0.7032], ["Be", 0.4008, 0.0012, 0.8426], ["O", 0.9473, 0.4188, 0.7157], ["O", 0.761, 0.109, 0.7088], ["Be", 0.1055, 0.1742, 0.6743], ["O", 0.855, 0.7077, 0.6626], ["Hf", 0.9709, 0.7187, 0.7469], ["Be", 0.6514, 0.3927, 0.806], ["Be", 0.5416, 0.8782, 0.7342], ["O", 0.1803, 0.7335, 0.7454], ["O", 0.0216, 0.0006, 0.9614], ["Hf", 0.4311, 0.5964, 0.6881], ["Be", 0.6705, 0.8669, 0.8452], ["Be", 0.4954, 0.6693, 0.836], ["O", 0.3286, 0.2547, 0.7035], ["O", 0.0383, 0.9324, 0.8492], ["O", 0.759, 0.5559, 0.8098], ["O", 0.1366, 0.4569, 0.8564], ["Be", 0.0658, 0.1633, 0.7354], ["Be", 0.4869, 0.6645, 0.9495], ["Hf", 0.1751, 0.9815, 0.9364], ["Be", 0.7651, 0.7231, 0.6889], ["O", 0.4752, 0.9743, 0.6564], ["O", 0.4998, 0.5271, 0.8442], ["Be", 0.0633, 0.39, 0.9435], ["O", 0.5239, 0.7006, 0.9162], ["O", 0.3273, 0.1687, 0.9588], ["Be", 0.2262, 0.4428, 0.7486], ["Be", 0.4286, 0.4259, 0.8158], ["O", 0.6205, 0.6205, 0.7034], ["Be", 0.7732, 0.2102, 0.7953], ["O", 0.5367, 0.0064, 0.9592], ["O", 0.6358, 0.8036, 0.9637], ["O", 0.3556, 0.6429, 0.824], ["O", 0.7142, 0.3124, 0.7916], ["O", 0.4924, 0.3274, 0.8095], ["Hf", 0.7945, 0.2846, 0.6834], ["Be", 0.5138, 0.8568, 0.6678], ["Hf", 0.4539, 0.1949, 0.7246], ["O", 0.0991, 0.8895, 0.771], ["Be", 0.7627, 0.0791, 0.7424], ["O", 0.1558, 0.8136, 0.6596], ["Hf", 0.6922, 0.9711, 0.9389], ["O", 0.5067, 0.3961, 0.7394], ["O", 0.817, 0.7675, 0.7624], ["Be", 0.4783, 0.788, 0.8935], ["O", 0.8017, 0.1721, 0.8254], ["O", 0.8377, 0.1669, 0.656], ["O", 0.3289, 0.4875, 0.7229], ["O", 0.2265, 0.7439, 0.8007], ["O", 0.8649, 0.9935, 0.9158], ["O", 0.1576, 0.3308, 0.9578], ["Be", 0.7055, 0.1632, 0.8507], ["Be", 0.4218, 0.18, 0.7957], ["Be", 0.3543, 0.362, 0.7292], ["O", 0.8246, 0.2036, 0.764], ["O", 0.0212, 0.6709, 0.8371], ["O", 0.0226, 0.3673, 0.9103], ["O", 0.0495, 0.1878, 0.8453], ["O", 0.3695, 0.1307, 0.7633], ["O", 0.0411, 0.7575, 0.7061], ["Be", 0.611, 0.3222, 0.9115], ["O", 0.4116, 0.6996, 0.6534], ["Be", 0.6005, 0.1014, 0.8892], ["O", 0.0101, 0.8485, 0.9107], ["Be", 0.06, 0.0034, 0.7749], ["Hf", 0.2509, 0.7912, 0.7029], ["Be", 0.1527, 0.423, 0.8892], ["Be", 0.0039, 0.0803, 0.9345], ["Be", 0.866, 0.3338, 0.9008], ["O", 0.2577, 0.3722, 0.8126], ["O", 0.3022, 0.4369, 0.899], ["O", 0.0052, 0.0336, 0.6575], ["Be", 0.3953, 0.0512, 0.668], ["Be", 0.4729, 0.021, 0.9281], ["O", 0.5416, 0.166, 0.9124], ["O", 0.5479, 0.0739, 0.8557], ["O", 0.2079, 0.3028, 0.6574], ["O", 0.4567, 0.5048, 0.9596], ["Be", 0.8226, 0.8929, 0.7422], ["O", 0.8101, 0.976, 0.8561], ["O", 0.1424, 0.8103, 0.9619], ["O", 0.362, 0.1629, 0.6551], ["O", 0.9702, 0.57, 0.7778], ["Be", 0.0799, 0.0738, 0.8325], ["O", 0.3118, 0.924, 0.9219]]}, "structure_after_r2scan": {"lattice_angstrom": [[9.567, 5.524, 0.0], [-9.567, 5.524, 0.0], [0.0, 0.0, 45.389]], "sites_fractional": [["Ga", 0.9987, 0.496, 0.6209], ["Ga", 0.1693, 0.8368, 0.6174], ["Ga", 0.0033, 0.0051, 0.6173], ["Ga", 0.172, 0.3311, 0.6182], ["Ga", 0.3396, 0.669, 0.616], ["Ga", 0.3359, 0.1652, 0.6156], ["Ga", 0.4963, 0.4963, 0.6193], ["Ga", 0.666, 0.8381, 0.6179], ["Ga", 0.4985, 0.9991, 0.6169], ["Ga", 0.665, 0.3326, 0.6194], ["Ga", 0.8366, 0.6729, 0.6215], ["Ga", 0.834, 0.1672, 0.6158], ["N", 0.1661, 0.6648, 0.606], ["N", 0.3338, 0.9987, 0.6021], ["N", 0.1693, 0.1662, 0.6025], ["N", 0.3335, 0.499, 0.6034], ["N", 0.5033, 0.837, 0.6018], ["N", 0.5031, 0.336, 0.6036], ["N", 0.6666, 0.6673, 0.6069], ["N", 0.8343, 0.0002, 0.6031], ["N", 0.6661, 0.1674, 0.6037], ["N", 0.8352, 0.5042, 0.6064], ["N", 0.9999, 0.8351, 0.6045], ["N", 0.005, 0.3351, 0.6046], ["Ga", 0.166, 0.6659, 0.5618], ["Ga", 0.3335, 0.9998, 0.5601], ["Ga", 0.1668, 0.1666, 0.5604], ["Ga", 0.3334, 0.4993, 0.5609], ["Ga", 0.501, 0.8345, 0.5601], ["Ga", 0.501, 0.3342, 0.561], ["Ga", 0.6668, 0.6665, 0.5623], ["Ga", 0.8333, 0.9997, 0.5606], ["Ga", 0.6659, 0.1668, 0.561], ["Ga", 0.8337, 0.501, 0.5624], ["Ga", 0.9995, 0.8334, 0.5614], ["Ga", 0.0016, 0.3345, 0.5614], ["N", 0.0, 0.5, 0.5468], ["N", 0.1667, 0.8333, 0.5468], ["N", 0.0, 0.0, 0.5468], ["N", 0.1667, 0.3333, 0.5468], ["N", 0.3333, 0.6667, 0.5468], ["N", 0.3333, 0.1667, 0.5468], ["N", 0.5, 0.5, 0.5468], ["N", 0.6667, 0.8333, 0.5468], ["N", 0.5, 0.0, 0.5468], ["N", 0.6667, 0.3333, 0.5468], ["N", 0.8333, 0.6667, 0.5468], ["N", 0.8333, 0.1667, 0.5468], ["Ga", 0.0, 0.5, 0.5037], ["Ga", 0.1667, 0.8333, 0.5037], ["Ga", 0.0, 0.0, 0.5037], ["Ga", 0.1667, 0.3333, 0.5037], ["Ga", 0.3333, 0.6667, 0.5037], ["Ga", 0.3333, 0.1667, 0.5037], ["Ga", 0.5, 0.5, 0.5037], ["Ga", 0.6667, 0.8333, 0.5037], ["Ga", 0.5, 0.0, 0.5037], ["Ga", 0.6667, 0.3333, 0.5037], ["Ga", 0.8333, 0.6667, 0.5037], ["Ga", 0.8333, 0.1667, 0.5037], ["N", 0.1667, 0.6667, 0.4896], ["N", 0.3333, 1.0, 0.4896], ["N", 0.1667, 0.1667, 0.4896], ["N", 0.3333, 0.5, 0.4896], ["N", 0.5, 0.8333, 0.4896], ["N", 0.5, 0.3333, 0.4896], ["N", 0.6667, 0.6667, 0.4896], ["N", 0.8333, 1.0, 0.4896], ["N", 0.6667, 0.1667, 0.4896], ["N", 0.8333, 0.5, 0.4896], ["N", 0.0, 0.8333, 0.4896], ["N", 1.0, 0.3333, 0.4896], ["Ga", 0.1667, 0.6667, 0.4465], ["Ga", 0.3333, 1.0, 0.4465], ["Ga", 0.1667, 0.1667, 0.4465], ["Ga", 0.3333, 0.5, 0.4465], ["Ga", 0.5, 0.8333, 0.4465], ["Ga", 0.5, 0.3333, 0.4465], ["Ga", 0.6667, 0.6667, 0.4465], ["Ga", 0.8333, 1.0, 0.4465], ["Ga", 0.6667, 0.1667, 0.4465], ["Ga", 0.8333, 0.5, 0.4465], ["Ga", 0.0, 0.8333, 0.4465], ["Ga", 1.0, 0.3333, 0.4465], ["N", 0.0, 0.5, 0.4324], ["N", 0.1667, 0.8333, 0.4324], ["N", 0.0, 0.0, 0.4324], ["N", 0.1667, 0.3333, 0.4324], ["N", 0.3333, 0.6667, 0.4324], ["N", 0.3333, 0.1667, 0.4324], ["N", 0.5, 0.5, 0.4324], ["N", 0.6667, 0.8333, 0.4324], ["N", 0.5, 0.0, 0.4324], ["N", 0.6667, 0.3333, 0.4324], ["N", 0.8333, 0.6667, 0.4324], ["N", 0.8333, 0.1667, 0.4324], ["Ga", 0.0, 0.5, 0.3893], ["Ga", 0.1667, 0.8333, 0.3893], ["Ga", 0.0, 0.0, 0.3893], ["Ga", 0.1667, 0.3333, 0.3893], ["Ga", 0.3333, 0.6667, 0.3893], ["Ga", 0.3333, 0.1667, 0.3893], ["Ga", 0.5, 0.5, 0.3893], ["Ga", 0.6667, 0.8333, 0.3893], ["Ga", 0.5, 0.0, 0.3893], ["Ga", 0.6667, 0.3333, 0.3893], ["Ga", 0.8333, 0.6667, 0.3893], ["Ga", 0.8333, 0.1667, 0.3893], ["N", 0.1667, 0.6667, 0.3752], ["N", 0.3333, 1.0, 0.3752], ["N", 0.1667, 0.1667, 0.3752], ["N", 0.3333, 0.5, 0.3752], ["N", 0.5, 0.8333, 0.3752], ["N", 0.5, 0.3333, 0.3752], ["N", 0.6667, 0.6667, 0.3752], ["N", 0.8333, 1.0, 0.3752], ["N", 0.6667, 0.1667, 0.3752], ["N", 0.8333, 0.5, 0.3752], ["N", 0.0, 0.8333, 0.3752], ["N", 1.0, 0.3333, 0.3752], ["H", 0.3333, 1.0, 0.3527], ["H", 0.1667, 0.1667, 0.3527], ["H", 0.3333, 0.5, 0.3527], ["H", 0.5, 0.8333, 0.3527], ["H", 0.6667, 0.6667, 0.3527], ["H", 0.6667, 0.1667, 0.3527], ["H", 0.8333, 0.5, 0.3527], ["H", 0.0, 0.8333, 0.3527], ["H", 1.0, 0.3333, 0.3527], ["Ga", 0.0073, 0.5021, 0.9983], ["Ga", 0.1605, 0.8288, 0.0017], ["Ga", 0.9986, 0.9992, 0.0009], ["Ga", 0.1642, 0.334, 0.9993], ["Ga", 0.3319, 0.668, 0.9998], ["Ga", 0.331, 0.1657, 0.9994], ["Ga", 0.4953, 0.5024, 0.9987], ["Ga", 0.6635, 0.8289, 0.0034], ["Ga", 0.4995, 0.9978, 0.9991], ["Ga", 0.6685, 0.3345, 0.0066], ["Ga", 0.832, 0.6651, 0.9978], ["Ga", 0.8336, 0.1647, 0.9994], ["N", 0.1671, 0.667, 0.015], ["N", 0.3327, 0.9999, 0.0131], ["N", 0.1672, 0.1688, 0.0142], ["N", 0.3294, 0.4999, 0.0144], ["N", 0.4974, 0.8335, 0.0154], ["N", 0.4994, 0.3349, 0.0128], ["N", 0.6652, 0.6607, 0.0142], ["N", 0.8319, 0.9983, 0.0148], ["N", 0.6664, 0.1661, 0.0141], ["N", 0.8381, 0.5006, 0.0133], ["N", 0.9944, 0.8303, 0.0146], ["N", 0.9976, 0.3316, 0.0138], ["Ga", 0.1673, 0.6665, 0.0573], ["Ga", 0.3335, 0.9999, 0.0566], ["Ga", 0.1666, 0.1675, 0.057], ["Ga", 0.3323, 0.5001, 0.0569], ["Ga", 0.4987, 0.833, 0.0576], ["Ga", 0.4981, 0.3339, 0.0573], ["Ga", 0.6668, 0.6653, 0.057], ["Ga", 0.8337, 0.0001, 0.0574], ["Ga", 0.6668, 0.1648, 0.0576], ["Ga", 0.8365, 0.5024, 0.0572], ["Ga", 0.9987, 0.8328, 0.0572], ["Ga", 0.0001, 0.3334, 0.0567], ["N", 0.0, 0.5, 0.0713], ["N", 0.1667, 0.8333, 0.0713], ["N", 0.0, 0.0, 0.0713], ["N", 0.1667, 0.3333, 0.0713], ["N", 0.3333, 0.6667, 0.0713], ["N", 0.3333, 0.1667, 0.0713], ["N", 0.5, 0.5, 0.0713], ["N", 0.6667, 0.8333, 0.0713], ["N", 0.5, 0.0, 0.0713], ["N", 0.6667, 0.3333, 0.0713], ["N", 0.8333, 0.6667, 0.0713], ["N", 0.8333, 0.1667, 0.0713], ["Ga", 0.0, 0.5, 0.1144], ["Ga", 0.1667, 0.8333, 0.1144], ["Ga", 0.0, 0.0, 0.1144], ["Ga", 0.1667, 0.3333, 0.1144], ["Ga", 0.3333, 0.6667, 0.1144], ["Ga", 0.3333, 0.1667, 0.1144], ["Ga", 0.5, 0.5, 0.1144], ["Ga", 0.6667, 0.8333, 0.1144], ["Ga", 0.5, 0.0, 0.1144], ["Ga", 0.6667, 0.3333, 0.1144], ["Ga", 0.8333, 0.6667, 0.1144], ["Ga", 0.8333, 0.1667, 0.1144], ["N", 0.1667, 0.6667, 0.1285], ["N", 0.3333, 1.0, 0.1285], ["N", 0.1667, 0.1667, 0.1285], ["N", 0.3333, 0.5, 0.1285], ["N", 0.5, 0.8333, 0.1285], ["N", 0.5, 0.3333, 0.1285], ["N", 0.6667, 0.6667, 0.1285], ["N", 0.8333, 1.0, 0.1285], ["N", 0.6667, 0.1667, 0.1285], ["N", 0.8333, 0.5, 0.1285], ["N", 0.0, 0.8333, 0.1285], ["N", 1.0, 0.3333, 0.1285], ["Ga", 0.1667, 0.6667, 0.1717], ["Ga", 0.3333, 1.0, 0.1717], ["Ga", 0.1667, 0.1667, 0.1717], ["Ga", 0.3333, 0.5, 0.1717], ["Ga", 0.5, 0.8333, 0.1717], ["Ga", 0.5, 0.3333, 0.1717], ["Ga", 0.6667, 0.6667, 0.1717], ["Ga", 0.8333, 1.0, 0.1717], ["Ga", 0.6667, 0.1667, 0.1717], ["Ga", 0.8333, 0.5, 0.1717], ["Ga", 0.0, 0.8333, 0.1717], ["Ga", 1.0, 0.3333, 0.1717], ["N", 0.0, 0.5, 0.1858], ["N", 0.1667, 0.8333, 0.1858], ["N", 0.0, 0.0, 0.1858], ["N", 0.1667, 0.3333, 0.1858], ["N", 0.3333, 0.6667, 0.1858], ["N", 0.3333, 0.1667, 0.1858], ["N", 0.5, 0.5, 0.1858], ["N", 0.6667, 0.8333, 0.1858], ["N", 0.5, 0.0, 0.1858], ["N", 0.6667, 0.3333, 0.1858], ["N", 0.8333, 0.6667, 0.1858], ["N", 0.8333, 0.1667, 0.1858], ["Ga", 0.0, 0.5, 0.2289], ["Ga", 0.1667, 0.8333, 0.2289], ["Ga", 0.0, 0.0, 0.2289], ["Ga", 0.1667, 0.3333, 0.2289], ["Ga", 0.3333, 0.6667, 0.2289], ["Ga", 0.3333, 0.1667, 0.2289], ["Ga", 0.5, 0.5, 0.2289], ["Ga", 0.6667, 0.8333, 0.2289], ["Ga", 0.5, 0.0, 0.2289], ["Ga", 0.6667, 0.3333, 0.2289], ["Ga", 0.8333, 0.6667, 0.2289], ["Ga", 0.8333, 0.1667, 0.2289], ["N", 0.1667, 0.6667, 0.243], ["N", 0.3333, 1.0, 0.243], ["N", 0.1667, 0.1667, 0.243], ["N", 0.3333, 0.5, 0.243], ["N", 0.5, 0.8333, 0.243], ["N", 0.5, 0.3333, 0.243], ["N", 0.6667, 0.6667, 0.243], ["N", 0.8333, 1.0, 0.243], ["N", 0.6667, 0.1667, 0.243], ["N", 0.8333, 0.5, 0.243], ["N", 0.0, 0.8333, 0.243], ["N", 1.0, 0.3333, 0.243], ["H", 0.3333, 1.0, 0.2655], ["H", 0.1667, 0.1667, 0.2655], ["H", 0.3333, 0.5, 0.2655], ["H", 0.5, 0.8333, 0.2655], ["H", 0.6667, 0.6667, 0.2655], ["H", 0.6667, 0.1667, 0.2655], ["H", 0.8333, 0.5, 0.2655], ["H", 0.0, 0.8333, 0.2655], ["H", 1.0, 0.3333, 0.2655], ["Be", 0.0292, 0.7968, 0.6739], ["O", 0.9711, 0.4621, 0.6617], ["Hf", 0.8676, 0.6247, 0.918], ["O", 0.66, 0.2761, 0.7209], ["O", 0.0436, 0.6368, 0.907], ["Hf", 0.8836, 0.8864, 0.8826], ["O", 0.6382, 0.7882, 0.8169], ["O", 0.3475, 0.6827, 0.959], ["Be", 0.1398, 0.6296, 0.777], ["O", 0.6668, 0.3168, 0.6594], ["Be", 0.6368, 0.523, 0.7241], ["Hf", 0.6605, 0.6645, 0.7909], ["O", 0.9669, 0.0367, 0.7527], ["Hf", 0.3127, 0.3294, 0.933], ["O", 0.6869, 0.9219, 0.7475], ["Be", 0.8808, 0.1306, 0.8445], ["Hf", 0.519, 0.5647, 0.8877], ["O", 0.1995, 0.5278, 0.7738], ["O", 0.3462, 0.0086, 0.7023], ["O", 0.511, 0.3985, 0.9091], ["O", 0.6667, 0.877, 0.6586], ["O", 0.0523, 0.512, 0.9593], ["Hf", 0.8359, 0.0168, 0.6837], ["Be", 0.9111, 0.6034, 0.8109], ["O", 0.5433, 0.7668, 0.8652], ["Be", 0.1405, 0.348, 0.8388], ["O", 0.7643, 0.2078, 0.8814], ["Hf", 0.2912, 0.9131, 0.7769], ["O", 0.2478, 0.8805, 0.8544], ["O", 0.5562, 0.9554, 0.9059], ["Be", 0.0942, 0.8377, 0.8463], ["O", 0.4231, 0.8947, 0.748], ["Be", 0.1863, 0.2598, 0.7889], ["O", 0.3044, 0.7097, 0.8908], ["O", 0.1255, 0.111, 0.8007], ["Hf", 0.213, 0.7133, 0.9308], ["Hf", 0.206, 0.6754, 0.8478], ["O", 0.8404, 0.8635, 0.7079], ["O", 0.3823, 0.0459, 0.8113], ["O", 0.1909, 0.2914, 0.7548], ["Be", 0.0564, 0.5107, 0.6907], ["O", 0.832, 0.1437, 0.9594], ["O", 0.1455, 0.143, 0.9167], ["O", 0.8182, 0.6319, 0.9585], ["O", 0.7717, 0.416, 0.9097], ["O", 0.2092, 0.6141, 0.6938], ["O", 0.4573, 0.5476, 0.7872], ["O", 0.7476, 0.6796, 0.8892], ["O", 0.4601, 0.4609, 0.6595], ["O", 0.7836, 0.5501, 0.7348], ["Be", 0.3434, 0.2953, 0.6686], ["Be", 0.3112, 0.5436, 0.798], ["Hf", 0.8141, 0.3881, 0.7504], ["O", 0.0284, 0.1756, 0.7033], ["O", 0.48, 0.8051, 0.7028], ["Be", 0.391, 0.0052, 0.8434], ["O", 0.9467, 0.4266, 0.7165], ["O", 0.7591, 0.1128, 0.7094], ["Be", 0.0984, 0.1811, 0.6741], ["O", 0.8693, 0.7219, 0.6627], ["Hf", 0.9699, 0.7262, 0.7453], ["Be", 0.642, 0.398, 0.8058], ["Be", 0.5417, 0.875, 0.734], ["O", 0.1635, 0.7274, 0.7484], ["O", 0.0172, 0.0011, 0.9611], ["Hf", 0.4325, 0.5934, 0.6876], ["Be", 0.6625, 0.8699, 0.8453], ["Be", 0.4872, 0.6721, 0.8363], ["O", 0.3256, 0.2627, 0.7037], ["O", 0.0297, 0.9366, 0.849], ["O", 0.7476, 0.5605, 0.8098], ["O", 0.1258, 0.4594, 0.8569], ["Be", 0.063, 0.1704, 0.7354], ["Be", 0.4832, 0.6663, 0.9495], ["Hf", 0.17, 0.9828, 0.9358], ["Be", 0.7731, 0.7287, 0.6887], ["O", 0.457, 0.9619, 0.6567], ["O", 0.4907, 0.5297, 0.8443], ["Be", 0.0549, 0.3886, 0.9437], ["O", 0.5197, 0.7042, 0.9163], ["O", 0.323, 0.1708, 0.9584], ["Be", 0.2263, 0.4505, 0.7494], ["Be", 0.4203, 0.4296, 0.8157], ["O", 0.6251, 0.6233, 0.7016], ["Be", 0.7655, 0.217, 0.7955], ["O", 0.5328, 0.0068, 0.9595], ["O", 0.6335, 0.8053, 0.9636], ["O", 0.3463, 0.6475, 0.8252], ["O", 0.7046, 0.3168, 0.7916], ["O", 0.4821, 0.3299, 0.8086], ["Hf", 0.7961, 0.2921, 0.6834], ["Be", 0.507, 0.8534, 0.6671], ["Hf", 0.4511, 0.1986, 0.7222], ["O", 0.0984, 0.8993, 0.7702], ["Be", 0.7627, 0.0846, 0.7429], ["O", 0.1742, 0.8674, 0.6577], ["Hf", 0.6872, 0.972, 0.9389], ["O", 0.5093, 0.4023, 0.7389], ["O", 0.8138, 0.7722, 0.7629], ["Be", 0.4736, 0.7913, 0.8938], ["O", 0.7914, 0.1744, 0.8254], ["O", 0.8342, 0.1708, 0.6562], ["O", 0.3335, 0.4974, 0.7242], ["O", 0.2146, 0.7462, 0.8025], ["O", 0.8596, 0.9944, 0.9158], ["O", 0.1527, 0.3327, 0.9578], ["Be", 0.6959, 0.1666, 0.8506], ["Be", 0.4223, 0.1831, 0.7948], ["Be", 0.3572, 0.3704, 0.7296], ["O", 0.8173, 0.2083, 0.7645], ["O", 0.0092, 0.6747, 0.838], ["O", 0.0141, 0.3673, 0.9106], ["O", 0.0403, 0.1918, 0.8454], ["O", 0.3813, 0.1312, 0.7621], ["O", 0.057, 0.7733, 0.706], ["Be", 0.6054, 0.326, 0.9111], ["O", 0.4096, 0.6937, 0.6534], ["Be", 0.5956, 0.1048, 0.8896], ["O", 0.0057, 0.851, 0.9096], ["Be", 0.0539, 0.009, 0.7751], ["Hf", 0.2759, 0.7996, 0.7108], ["Be", 0.1439, 0.4238, 0.8895], ["Be", 0.9985, 0.0801, 0.9342], ["Be", 0.8592, 0.3367, 0.9005], ["O", 0.2489, 0.3767, 0.8133], ["O", 0.2934, 0.4387, 0.8992], ["O", 0.9998, 0.0401, 0.6573], ["Be", 0.3332, 0.01, 0.6669], ["Be", 0.4692, 0.0236, 0.9287], ["O", 0.5398, 0.17, 0.9135], ["O", 0.5388, 0.0785, 0.8564], ["O", 0.2039, 0.3095, 0.6577], ["O", 0.4537, 0.5062, 0.9592], ["Be", 0.821, 0.8972, 0.7427], ["O", 0.8023, 0.9786, 0.8561], ["O", 0.1365, 0.8116, 0.9617], ["O", 0.3469, 0.1577, 0.6557], ["O", 0.9592, 0.5723, 0.779], ["Be", 0.0717, 0.0783, 0.8326], ["O", 0.3085, 0.9266, 0.9224]]}, "definitions": "The barrier for holes is the channel's valence edge less the insulator's, and that for electrons is the insulator's conduction edge less the channel's. By our own rule, the glass's valence edge passes over one filled level for every 20 anions, which in oxides usually puts it 0.2 to 0.7 eV under the highest, and with nitrogen can put it further. Its conduction edge passes over up to as many empty levels that are spread over fewer than ten atoms.", "run_times": ["r²SCAN and HSE06 on the channel's crystal (4 atoms): 11 s on 16 vCPUs (Intel Xeon).", "melt, quench and vibrations of the glass with PET-MAD, 6 runs (124 atoms): 1,548 to 3,564 s each on 4 vCPUs (AMD EPYC, Intel Xeon).", "r²SCAN relaxation of the glass in the DFT code, 6 runs (124 atoms): 141 to 421 s each on 16 vCPUs (AMD EPYC, Intel Xeon).", "levels of the glass in the DFT code, once with HSE06 and twice with dielectric-dependent PBE0, 6 runs (124 atoms): 295 to 444 s each on 16 vCPUs (AMD EPYC).", "melt and quench of the insulator on the channel with PET-MAD, 10 runs (308 atoms): 1,004 to 3,912 s each on 16 vCPUs (AMD EPYC, Intel Xeon).", "r²SCAN relaxation of the stack in the DFT code, 10 runs (398 atoms): 371 to 1,036 s each on 16 vCPUs (AMD EPYC, Intel Xeon)."]}